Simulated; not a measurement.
{"material": "amorphous GeO₂", "defect": "Sb in place of Ge", "method": "These results are calculated by density functional theory, in the hybrid HSE06 unless a key names another functional. The film is modelled by 6 periodic cells, with no surface, which were chosen from 11 for a low energy and a wide gap. First the learned potential PET-MAD-S 1.6 quenched them from the melt at about 60 K/ps, with springs to keep hot anions from pairing. r²SCAN then aged each by keeping whichever of over 100 local disturbances lowered it, and r²SCAN+rVV10 relaxed it to zero stress. Plain r²SCAN then relaxed its atoms once more. Each site is a random Ge atom of a cell. The film only relaxes about the defect, and isn't melted or annealed with it, so an impurity that was there during growth may be bonded otherwise. Our plane-wave PAW DFT code relaxed each charge at fixed volume and spin, first in r²SCAN (500 eV) from distorted starts and from the neighbouring charges' structures, and then in HSE06 (450 eV) from the best of those, at the k-point (¼, ¼, ¼), with Γ too for the band edges. Spin–orbit coupling and zero-point motion are left out. Charged cells have Kumagai and Oba's correction, and vertical levels that of Gake et al., both in our own code, with the film's dielectric constants from perturbation theory in r²SCAN, at Γ in one to three of its cells.", "known_error": "In our tests, mostly on vacancies, H and main-group guests in oxides and nitrides, a site's thermodynamic level in HSE06 moved by 0.05 eV in VASP at the same structures (root mean square), by 0.2 in a cell four times as large, and by 0.2 with 60% more starts, which moved a mean of six sites by 0.1. Most hardly moved, and a few by 1 eV or more. Those starts moved HSE06's vertical levels by 0.4 eV, and formation energies in both HSE06 and r²SCAN by 0.2, apart from two sites in Si₃N₄. Where we compared them, HSE06's gaps of such cells lay from about 1.5 eV under measured ones (SiO₂ and AlN) to about 1 over (Nb₂O₅), so whether a level near an edge is in a real film's gap isn't settled.", "check_against_measurements": "In HSE06, eleven vertical levels in amorphous oxides were 0.9 eV from measured absorption, photoemission and detrapping energies (root mean square), which misses our bar of 0.6, though an absorption also has the attraction that these leave out. The error in a change was 1.2 eV, against 2.1 for predicting none. HSE06's thermodynamic levels in two silicate glasses failed against redox potentials in melts: under 80% of pairs were in order, and changes were worse than predicting none. A melt compensates each charge and these cells don't, and the errors follow the defect's charge, by about 1 eV for each unit.", "definitions": "A level is the Fermi level at which two relaxed charges are equal in energy, whatever barrier lies between them. A vertical level keeps the atoms of its first charge, and has no attraction between electron and hole. Each method's edges are its own highest filled and lowest empty levels of the same cell with nothing added. They can be tail states, and they and the film's own traps can lie on the miscoordinated atoms that a fast quench leaves. U is the level at which a charge gains an electron less that at which it loses one. It is given only at sites where every carrier is on or beside the defect, and the spin on the Sb changes in both steps with no bond between anions made or broken, so its mean needn't be the difference of the mean levels. A carrier counts as spread if under about half of it lies in a sphere of 15 atoms' volume. So small a cell can't hold a shallow, hydrogen-like state. A state with no unpaired electron is spin-restricted. Each method has its own state of each charge, which is the lowest that it found, except that one with a spread carrier has to be 0.7 eV lower to count, and one with a carrier trapped elsewhere 0.5 eV. Charges that weren't tried can be lower, as the film itself can trap further carriers. A bond is any contact within 0.45 Å of the covalent radii's sum that no third atom bridges at over 80°. Formation energies have the Fermi level at the method's own valence edge, and exchange atoms with rhombohedral Sb and Ge. They leave out what the glass itself gained, where undoing the defect shows a gain. If the Sb held all the change, its formal valence would be the charge plus 4. An atom's spin or share is that in its Voronoi cell.", "charges_tried": ["+1", "0", "−1"], "site": "3 of 6", "place_angstrom": [0.75, 2.35, 8.6], "bonds_of_the_Ge_that_was_there_in_r2scan": "O at 1.75, O at 1.75, O at 1.75, O at 1.76 Å", "the_host_cells_atoms_by_number_of_bonds_in_r2scan": {"Ge": {"4": 36}, "O": {"2": 72}}, "structure_before_relaxing_made_from_the_r2scan_host": {"lattice_angstrom": [[11.871, 0.337, -0.143], [0.337, 11.503, -0.163], [-0.143, -0.163, 11.832]], "positions_angstrom": {"Ge1": [6.49, 5.72, 2.57], "Ge2": [10.63, 5.95, 10.09], "Ge3": [8.64, 4.11, 6.23], "Ge4": [8.66, 0.97, 2.35], "Ge5": [1.53, 6.76, 9.7], "Ge6": [4.38, 7.47, 6.93], "Ge7": [7.07, 1.89, 9.2], "Ge8": [2.0, 2.02, 1.75], "Ge9": [11.28, 3.76, 1.53], "Ge10": [10.43, 9.79, 6.23], "Ge11": [10.94, 9.11, 3.03], "Ge12": [4.74, 0.14, 9.96], "Ge13": [5.95, 2.52, 6.36], "Ge14": [2.96, 2.74, 10.77], "Ge15": [10.2, 1.43, 7.1], "Ge16": [7.87, 9.61, 2.32], "Ge17": [10.35, 2.69, 4.35], "Ge18": [2.46, -0.08, 8.07], "Ge19": [8.98, 5.79, 0.71], "Ge20": [9.36, 3.16, 10.89], "Ge21": [9.09, 7.11, 7.65], "Ge22": [11.99, 11.28, 1.02], "Ge23": [6.32, 7.17, 9.45], "Ge24": [1.17, 9.81, 10.39], "Ge25": [5.7, 9.36, 11.66], "Ge26": [5.48, 4.32, 10.56], "Ge27": [6.53, 2.87, 1.51], "Ge28": [1.08, 4.96, 7.02], "Ge29": [4.41, 2.28, 3.77], "Ge30": [5.75, 7.99, 4.33], "Ge31": [1.73, 9.08, 6.42], "Ge32": [0.99, 6.77, 4.46], "Ge33": [3.48, 6.62, 2.73], "Ge34": [3.84, 4.47, 5.81], "Ge35": [3.2, 8.12, 0.17], "O36": [11.49, 7.48, 3.33], "O37": [11.06, 1.67, 5.58], "O38": [2.1, 1.61, 7.77], "O39": [6.76, 9.13, 3.55], "O40": [5.52, 8.43, 6.01], "O41": [2.46, 7.19, 1.43], "O42": [9.08, 2.77, 7.31], "O43": [4.82, 8.44, 0.72], "O44": [2.28, 10.72, 6.39], "O45": [10.09, 0.27, 1.73], "O46": [4.38, 3.99, 4.21], "O47": [9.88, 4.24, 5.01], "O48": [7.93, 7.46, 8.9], "O49": [0.08, 3.75, 7.76], "O50": [7.67, 6.58, 1.54], "O51": [3.05, 7.05, 10.5], "O52": [8.33, 4.36, -0.11], "O53": [6.54, 6.42, 4.16], "O54": [0.44, 5.8, 10.69], "O55": [4.79, 3.66, 7.03], "O56": [0.74, 8.33, 9.57], "O57": [7.11, 3.57, 5.57], "O58": [8.68, 1.9, 9.9], "O59": [10.59, 2.71, 0.29], "O60": [4.82, 10.84, 11.33], "O61": [4.43, 10.92, 8.32], "O62": [7.86, 1.84, 1.06], "O63": [2.23, 5.81, 3.68], "O64": [4.19, 7.98, 3.56], "O65": [1.06, 0.57, 1.58], "O66": [0.29, 6.03, 5.89], "O67": [5.19, 6.67, 8.23], "O68": [9.32, 8.48, 6.59], "O69": [6.66, 1.46, 7.54], "O70": [6.44, 0.49, 10.02], "O71": [2.78, 1.84, 3.31], "O72": [0.3, 9.51, 2.17], "O73": [10.33, 5.21, 1.71], "O74": [7.35, 9.62, 0.65], "O75": [1.84, 11.0, 9.33], "O76": [2.95, 8.32, 7.47], "O77": [11.46, 2.91, 3.05], "O78": [10.56, 6.72, 8.52], "O79": [6.13, 5.95, 10.69], "O80": [3.72, 4.3, 10.41], "O81": [9.85, 11.31, 6.92], "O82": [3.98, 1.7, 9.82], "O83": [1.92, 5.91, 8.23], "O84": [11.67, 10.81, 11.13], "O85": [1.7, 8.34, 4.85], "O86": [10.59, 10.02, 4.5], "O87": [3.21, 2.17, 0.51], "O88": [3.9, 6.21, 5.83], "O89": [6.46, 3.53, 9.34], "O90": [1.13, 3.53, 1.41], "O91": [9.57, 6.65, 11.31], "O92": [7.99, 11.25, 2.85], "O93": [11.98, 9.39, 6.93], "O94": [5.69, 3.48, 0.15], "O95": [11.3, 1.53, 8.46], "O96": [8.88, 1.99, 3.73], "O97": [5.07, 1.51, 5.2], "O98": [4.82, 5.72, 2.0], "O99": [5.89, 8.75, 10.04], "O100": [9.41, 8.8, 2.23], "O101": [2.19, 4.01, 6.08], "O102": [1.3, 2.78, 10.2], "O103": [5.44, 1.89, 2.43], "O104": [2.25, 9.48, 11.74], "O105": [10.28, 4.25, 9.87], "O106": [7.13, 4.12, 2.59], "O107": [8.41, 5.7, 6.88], "Sb108": [0.75, 2.35, 8.6]}}, "gap_in_hse06_ev": 5.15, "gap_in_r2scan_ev": 3.84, "levels": [{"charges": "+1/0", "above_valence_edge_in_hse06_ev": 3.48, "below_conduction_edge_in_hse06_ev": 1.67, "above_valence_edge_in_r2scan_ev": 2.46}, {"charges": "0/−1", "above_valence_edge_in_hse06_ev": 3.64, "below_conduction_edge_in_hse06_ev": 1.51, "above_valence_edge_in_r2scan_ev": 2.74}], "vertical_levels": [{"from_charge": "+1", "to_charge": "0", "above_valence_edge_in_hse06_ev": 4.8, "below_conduction_edge_in_hse06_ev": 0.35}, {"from_charge": "0", "to_charge": "+1", "above_valence_edge_in_hse06_ev": 1.62, "below_conduction_edge_in_hse06_ev": 3.53}, {"from_charge": "0", "to_charge": "−1", "above_valence_edge_in_hse06_ev": 4.98, "below_conduction_edge_in_hse06_ev": 0.16}, {"from_charge": "−1", "to_charge": "0", "above_valence_edge_in_hse06_ev": 2.2, "below_conduction_edge_in_hse06_ev": 2.95}], "u_by_charge_in_hse06_ev": {"0": 0.16}, "states_in_hse06": [{"charge": "+1", "unpaired_electrons": 0, "lowest_of_the_charges_tried_at_fermi_levels": "below 3.48 eV", "formation_energy_in_r2scan_ev": -0.05, "correction_included_in_hse06_ev": 0.38, "bonds_of_the_added_Sb": "O at 1.87, O at 1.87, O at 1.87, O at 1.88 Å", "unpaired_electrons_tried_in_either_method": [0], "starts": {"HSE06": 1, "r²SCAN": 8}, "largest_force_ev_per_angstrom": 0.008, "relaxed_positions_of_atoms_that_moved_over_0.15_angstrom": {"Ge14": [3.06, 2.76, 10.88]}}, {"charge": "0", "unpaired_electrons": 1, "carriers": "on or beside the defect", "lowest_of_the_charges_tried_at_fermi_levels": "above 3.48 eV and below 3.64 eV", "formation_energy_in_r2scan_ev": 2.41, "bonds_of_the_added_Sb": "O at 1.94, O at 1.95, O at 1.97, O at 2.00 Å", "atoms_with_most_spin": [{"atom": "Sb108", "spin": 0.38}, {"atom": "O95", "spin": 0.22, "from_the_added_atom_angstrom": 2.0, "bonds": "Ge at 1.72, Sb at 2.00 Å"}, {"atom": "O102", "spin": 0.17, "from_the_added_atom_angstrom": 2.0, "bonds": "Ge at 1.74, Sb at 1.97 Å"}], "unpaired_electrons_tried_in_either_method": [1], "starts": {"HSE06": 1, "r²SCAN": 14}, "largest_force_ev_per_angstrom": 0.017, "relaxed_positions_of_atoms_that_moved_over_0.15_angstrom": {"Ge10": [10.37, 9.66, 6.07], "Ge11": [10.99, 9.05, 2.9], "Ge14": [3.14, 2.91, 10.82], "Ge15": [10.08, 1.2, 6.86], "Ge26": [5.68, 4.38, 10.57], "O37": [10.92, 1.53, 5.36], "O38": [2.01, 1.65, 7.93], "O39": [6.9, 9.08, 3.6], "O42": [9.1, 2.62, 7.24], "O45": [10.2, 0.41, 1.78], "O48": [7.88, 7.63, 8.69], "O54": [0.33, 5.95, 10.71], "O68": [9.34, 8.26, 6.34], "O79": [6.35, 6.0, 10.63], "O80": [3.94, 4.42, 10.41], "O81": [9.62, 11.14, 6.64], "O86": [10.62, 9.92, 4.36], "O87": [3.31, 2.29, 0.55], "O91": [9.44, 6.69, 11.24], "O95": [11.24, 1.06, 8.13], "O96": [8.8, 2.08, 3.6], "O100": [9.46, 8.77, 2.09], "O102": [1.51, 3.21, 10.28], "O107": [8.39, 5.54, 7.01], "Sb108": [0.45, 2.28, 8.9]}}, {"charge": "−1", "unpaired_electrons": 0, "carriers": "on or beside the defect", "lowest_of_the_charges_tried_at_fermi_levels": "above 3.64 eV", "formation_energy_in_r2scan_ev": 5.14, "correction_included_in_hse06_ev": 0.18, "bonds_of_the_added_Sb": "O at 2.02, O at 2.02, O at 2.07, O at 2.10 Å", "unpaired_electrons_tried_in_either_method": [0, 2], "starts": {"HSE06": 2, "r²SCAN": 20}, "largest_force_ev_per_angstrom": 0.045, "relaxed_positions_of_atoms_that_moved_over_0.15_angstrom": {"Ge3": [8.67, 3.9, 6.28], "Ge4": [8.61, 1.05, 1.97], "Ge5": [1.48, 6.61, 9.78], "Ge8": [2.02, 2.05, 1.61], "Ge10": [10.42, 9.6, 6.17], "Ge14": [3.1, 2.88, 10.64], "Ge15": [10.08, 1.11, 6.61], "Ge16": [7.93, 9.78, 2.48], "Ge17": [10.15, 2.78, 4.01], "Ge21": [9.07, 6.97, 7.54], "Ge22": [11.92, 11.33, 0.88], "Ge26": [5.66, 4.35, 10.54], "Ge30": [5.84, 8.12, 4.43], "Ge33": [3.5, 6.8, 2.85], "O37": [10.14, 1.29, 4.87], "O38": [2.1, 1.63, 8.12], "O39": [6.87, 9.34, 3.77], "O41": [2.47, 7.41, 1.59], "O42": [9.19, 2.52, 7.25], "O45": [9.92, 0.26, 1.22], "O48": [7.85, 7.6, 8.58], "O49": [-0.06, 3.7, 7.7], "O51": [2.95, 6.88, 10.67], "O53": [6.62, 6.56, 4.16], "O54": [0.28, 5.8, 10.78], "O57": [7.19, 3.33, 5.54], "O62": [7.5, 1.73, 0.81], "O64": [4.27, 8.15, 3.66], "O65": [0.93, 0.68, 1.46], "O67": [5.08, 6.82, 8.4], "O68": [9.41, 8.16, 6.33], "O70": [6.52, 0.33, 9.95], "O72": [0.23, 9.64, 2.13], "O73": [10.39, 5.32, 1.58], "O74": [7.26, 9.82, 0.88], "O75": [1.68, 10.88, 9.19], "O77": [11.55, 3.15, 3.08], "O79": [6.41, 5.94, 10.59], "O80": [3.96, 4.38, 10.22], "O81": [9.64, 11.05, 6.76], "O82": [4.27, 1.8, 9.89], "O86": [10.71, 9.91, 4.49], "O88": [4.06, 6.19, 5.87], "O89": [6.68, 3.44, 9.45], "O91": [9.39, 6.67, 11.25], "O92": [8.23, 11.44, 2.92], "O94": [5.63, 3.79, 0.28], "O95": [11.65, 1.13, 7.2], "O96": [8.97, 2.54, 2.77], "O98": [4.79, 5.87, 2.11], "O99": [6.16, 8.8, 10.17], "O102": [1.52, 3.23, 10.14], "O105": [10.08, 4.33, 9.82], "O106": [6.98, 4.14, 2.67], "O107": [8.41, 5.43, 7.04], "Sb108": [0.3, 2.11, 8.9]}}]}